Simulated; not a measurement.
{"formula": "Y3Ga12Al", "space_group": "P4/mmm", "property": "Bader charges", "method": {"name": "r²SCAN, with Bader's analysis of the density", "program": "our DFT code", "known_error": "In our tests on over 100 crystals, our DFT code's and VASP's mean charges of an element differed by 0.01 e in the median, and by about 0.3 e at most, in perchlorates, where our DFT code's match a calculation with all the electrons."}, "notes": ["Sites are numbered by element in the order of the structure's list, and are given only where an element's atoms differ by 0.05 e or more.", "A Bader charge is not an oxidation state: in a salt it's usually smaller, and in an alloy it also counts how the atoms share the space.", "Our own script averages the atoms' charges, and gives any maximum of the density on a bond between two like atoms of a non-metal or metalloid to those atoms.", "Electrons between the atoms, as in an electride, count as an atom's unless the density has a maximum there."], "structure": {"cell": {"a": 4.239, "c": 16.687}, "sites": [["Y", "1a", 0, 0, 0], ["Y", "2g", 0, 0, 0.2599], ["Ga", "1c", 0.5, 0.5, 0], ["Ga", "1d", 0.5, 0.5, 0.5], ["Ga", "2h", 0.5, 0.5, 0.2421], ["Ga", "4i", 0, 0.5, 0.1291], ["Ga", "4i", 0, 0.5, 0.3916], ["Al", "1b", 0, 0, 0.5]], "relaxed_in": "r²SCAN", "starting_structure": "a calculated one from the Alexandria database"}, "values": {"mean_charges_e": {"Y": 1.51, "Ga": -0.44, "Al": 0.81}, "charges_of_unlike_sites_e": {"Ga1": -0.45, "Ga2": -0.24, "Ga3": -0.55, "Ga4": -0.49, "Ga5": -0.39}, "mean_basin_volumes_Å3": {"Y": 15.5, "Ga": 20.1, "Al": 12.8}}, "ground_state": {"method": "r²SCAN", "program": "our DFT code", "energy_above_hull_meV_per_atom": 85, "magnetic_order": "none"}, "run_times": {"this_property": ["Our DFT code, r²SCAN single point with Bader charges (16 atoms, 288 k-points): 46 s on 4 vCPUs (AMD EPYC)."]}}